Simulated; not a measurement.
{"material": "Os(0001) on Al₂O₃(01−12) (corundum structure)", "family": "metal films on oxides and halides", "design": {"metal": "Os(0001)", "substrate": "Al2O3(01-12)"}, "interface": "Os(0001) on Al₂O₃(01−12) (corundum structure)", "metal_structure": "hcp", "model": "A clean film on a clean face, at 0 K. It is strained to a common cell with at least six of its atoms to a layer, and never to a smaller one or a multiple of that, even where the two lattices match, so it usually meets the face at many different sites. The work of adhesion is the work to part them, or twice the metal's surface energy if that is less. The contact angle follows from it by the Young–Dupré equation.", "method": "r²SCAN+rVV10 with PAW at 450 eV, in the DFT code. The learned potential PET-MAD searched for the face's reconstruction and the film's placing, and DFT relaxed the lowest that it found, with the ceramic's lower half held and the film's outer layers rigid. There is no dipole correction. Each material's crystal and surface energy, and an insulator's band edges, were calculated once beforehand, and aren't among this design's timed runs.", "check_against_measurements": {"summary": "The work of adhesion was compared with published wetting, mostly read at second hand (Harding 1970, Ogino 1973, Li 1992, Gladkikh 2015, and others). Nearly all is of liquid drops, whose works were divided by 0.78, the median ratio of the liquids' measured tensions to the calculated surface energies. On 46 pairs, changes were 0.73 J/m² off, against 0.84 for predicting none, but changes of substrate alone were no better than predicting none, and Fe, Co and Ni on silica came out about 1 J/m² too low. So the least change is supported only for a change of metal. A single contact angle, fitted to all pairs, does better, at 0.60. Pairs that reacted in the laboratory were left out, though some are allowed here, such as Ti on MgO. The angle was not scored, and the height and the barrier are unchecked. Three pairs that were found later, on Y₂O₃ and BaTiO₃, were missed by 0.4 to 0.6 J/m², and leave those figures nearly as they are. Only 16 of the listed crystals were compared, so the rest are unchecked, as are films of Sb, Bi and compounds.", "properties": {"work of adhesion": {"bar": "missed, with an error in a change of 0.73 J/m² where at most 0.45 was allowed, and 73% of signs right where 80% were needed", "least_change_taken_as_resolved": "0.8 J/m²"}}, "failed": {"a work of adhesion's change between two substrates": "an error in a change of 0.68 J/m², against a bar of 0.45 and 0.60 for predicting no change"}}, "work_of_adhesion_J_per_m2": 1.49, "work_to_part_J_per_m2": 1.49, "work_to_part_before_sides_relax_J_per_m2": 2.12, "work_to_part_by_PET_MAD_J_per_m2": 0.83, "given_back_as_sides_relax_J_per_m2": {"film": 0.12, "ceramic": 0.51}, "contact_angle_degrees": 126, "metal_surface_energy_J_per_m2": 3.64, "ceramic_surface_energy_mean_of_both_faces_J_per_m2": 2.17, "first_layer_above_highest_ceramic_atom_angstrom": 2.12, "first_layer_to_nearest_ceramic_atom": {"Os–O": {"least_angstrom": 2.19, "mean_angstrom": 2.61, "film_atoms": 15, "film_atoms_near_the_least": 8, "near_means_within_angstrom": 0.35}, "Os–Al": {"least_angstrom": 2.62, "mean_angstrom": 2.91, "film_atoms": 15, "film_atoms_near_the_least": 10, "near_means_within_angstrom": 0.35}}, "in_the_top_angstrom_of_a_cell_of_the_bare_face": "4 O and 2 Al", "area_angstrom2": 97.3, "film_principal_strains": [0.0456, -0.0387], "angle_as_laid_between_film_shortest_in_plane_bond_and_face_shortest_repeat_degrees": 15.1, "k_mesh": [3, 3, 1], "electron_barrier_with_HSE06_edges_eV": 4.33, "ceramic_HSE06_gap_on_its_mesh_eV": 8.16, "barrier_range_over_the_middle_atoms_eV": 0.26, "barrier_definition": "The bulk's HSE06 conduction edge, lined up on the electrostatic potential at the slab's middle atoms, less the slab's r²SCAN+rVV10 Fermi level. The range is the span of those atoms' line-ups. That span is between single sites of a thin, relaxed slab, and isn't the mean's error. In 173 test designs the innermost atoms alone moved the mean by at most about 0.25 eV.", "bulk_HSE06_and_r2SCAN_edges_seconds_on_16_CPUs": 27, "structure_relaxed_by_PET_MAD": {"cell_angstrom": [[9.504, 0.0, 0.0], [0.0, 10.241, 0.0], [0.0, 0.0, 28.704]], "elements": ["O", "O", "O", "O", "O", "O", "O", "O", "Al", "Al", "Al", "Al", "Al", "Al", "Al", "Al", "O", "O", "O", "O", "O", "O", "O", "O", "Al", "Al", "Al", "Al", "Al", "Al", "Al", "Al", "O", "O", "O", "O", "O", "O", "O", "O", "O", "O", "O", "O", "O", "O", "O", "O", "Al", "Al", "Al", "Al", "Al", "Al", "Al", "Al", "O", "O", "O", "O", "O", "O", "O", "O", "Al", "Al", "Al", "Al", "Al", "Al", "Al", "Al", "O", "O", "O", "O", "O", "O", "O", "O", "O", "O", "O", "O", "O", "O", "O", "O", "Al", "Al", "Al", "Al", "Al", "Al", "Al", "Al", "O", "O", "O", "O", "O", "O", "O", "O", "Al", "Al", "Al", "Al", "Al", "Al", "Al", "Al", "O", "O", "O", "O", "O", "O", "O", "O", "Os", "Os", "Os", "Os", "Os", "Os", "Os", "Os", "Os", "Os", "Os", "Os", "Os", "Os", "Os", "Os", "Os", "Os", "Os", "Os", "Os", "Os", "Os", "Os", "Os", "Os", "Os", "Os", "Os", "Os", "Os", "Os", "Os", "Os", "Os", "Os", "Os", "Os", "Os", "Os", "Os", "Os", "Os", "Os", "Os", "Os", "Os", "Os", "Os", "Os", "Os", "Os", "Os", "Os", "Os", "Os", "Os", "Os", "Os", "Os"], "positions_angstrom": [[1.61, 4.013, 5.5], [1.61, 9.134, 5.5], [6.362, 4.013, 5.5], [6.362, 9.134, 5.5], [0.765, 1.453, 5.5], [0.765, 6.573, 5.5], [5.517, 1.453, 5.5], [5.517, 6.573, 5.5], [2.241, 0.559, 5.905], [2.241, 5.68, 5.905], [6.993, 0.559, 5.905], [6.993, 5.68, 5.905], [0.134, 3.12, 5.905], [0.134, 8.24, 5.905], [4.886, 3.12, 5.905], [4.886, 8.24, 5.905], [3.822, 4.595, 6.42], [3.822, 9.716, 6.42], [8.574, 4.595, 6.42], [8.574, 9.716, 6.42], [3.305, 2.035, 6.42], [3.305, 7.155, 6.42], [8.057, 2.035, 6.42], [8.057, 7.155, 6.42], [2.391, 3.477, 7.186], [2.391, 8.597, 7.186], [7.143, 3.477, 7.186], [7.143, 8.597, 7.186], [9.488, 0.916, 7.186], [9.488, 6.037, 7.186], [4.736, 0.916, 7.186], [4.736, 6.037, 7.186], [1.642, 0.176, 7.635], [1.642, 5.297, 7.635], [6.394, 0.176, 7.635], [6.394, 5.297, 7.635], [0.733, 2.736, 7.635], [0.733, 7.857, 7.635], [5.485, 2.736, 7.635], [5.485, 7.857, 7.635], [4.014, 1.002, 8.912], [4.014, 6.122, 8.912], [8.766, 1.002, 8.912], [8.766, 6.122, 8.912], [3.113, 3.562, 8.912], [3.113, 8.683, 8.912], [7.866, 3.562, 8.912], [7.866, 8.683, 8.912], [0.002, 2.791, 9.304], [0.002, 7.911, 9.304], [4.754, 2.791, 9.304], [4.754, 7.911, 9.304], [2.374, 0.23, 9.304], [2.374, 5.351, 9.304], [7.126, 0.23, 9.304], [7.126, 5.351, 9.304], [1.456, 1.672, 9.998], [1.456, 6.793, 9.998], [6.208, 1.672, 9.998], [6.208, 6.793, 9.998], [0.92, 4.233, 9.998], [0.92, 9.353, 9.998], [5.672, 4.233, 9.998], [5.672, 9.353, 9.998], [0.003, 0.553, 10.691], [0.01, 5.671, 10.702], [4.742, 0.556, 10.685], [4.756, 5.682, 10.71], [2.366, 3.115, 10.698], [2.376, 8.228, 10.698], [7.128, 3.126, 10.694], [7.132, 8.233, 10.689], [4.011, 2.35, 11.072], [4.021, 7.471, 11.082], [8.77, 2.348, 11.068], [8.781, 7.457, 11.079], [3.11, 4.903, 11.083], [3.102, 10.018, 11.08], [7.867, 4.917, 11.079], [7.862, 10.03, 11.058], [1.644, 3.147, 12.403], [1.665, 8.283, 12.422], [6.413, 3.237, 12.396], [6.408, 8.334, 12.376], [0.712, 0.602, 12.401], [0.74, 5.72, 12.422], [5.444, 0.653, 12.379], [5.488, 5.788, 12.417], [2.394, 4.964, 12.802], [2.345, 10.067, 12.776], [7.138, 5.034, 12.786], [7.094, 10.141, 12.732], [9.481, 2.415, 12.775], [9.529, 7.512, 12.778], [4.768, 2.483, 12.752], [4.772, 7.579, 12.786], [3.818, 3.873, 13.52], [3.8, 9.0, 13.566], [8.569, 3.856, 13.539], [8.591, 8.953, 13.5], [3.248, 1.249, 13.572], [3.334, 6.421, 13.549], [8.034, 1.314, 13.484], [8.107, 6.442, 13.563], [2.329, 2.699, 14.189], [2.384, 7.862, 14.273], [7.089, 2.81, 14.196], [7.146, 7.966, 14.192], [-0.042, 0.186, 14.178], [0.04, 5.277, 14.263], [4.779, 0.258, 14.168], [4.775, 5.374, 14.235], [1.609, 4.336, 14.551], [1.459, 9.483, 14.58], [6.379, 4.576, 14.526], [6.425, 9.706, 14.449], [0.703, 1.851, 14.534], [0.906, 6.874, 14.595], [5.446, 2.027, 14.455], [5.564, 7.159, 14.524], [9.655, 11.966, 16.672], [11.491, 14.062, 16.69], [10.857, 16.779, 16.746], [10.32, 19.513, 16.716], [14.102, 13.186, 16.725], [13.386, 16.033, 16.781], [12.828, 18.752, 16.81], [12.219, 11.242, 16.79], [16.622, 12.591, 16.832], [15.95, 15.228, 16.704], [15.278, 17.926, 16.694], [14.708, 10.515, 16.84], [18.474, 14.689, 16.813], [17.825, 17.389, 16.765], [17.202, 20.077, 16.699], [10.663, 10.752, 18.83], [12.574, 12.818, 18.816], [11.918, 15.515, 18.864], [11.296, 18.257, 18.855], [15.097, 12.1, 18.905], [14.462, 14.814, 18.826], [13.84, 17.559, 18.884], [13.207, 20.31, 18.908], [17.655, 11.387, 18.851], [16.998, 14.15, 18.888], [16.362, 16.854, 18.831], [15.744, 19.542, 18.876], [10.046, 13.452, 18.85], [9.402, 16.204, 18.876], [18.283, 18.959, 18.815], [9.616, 11.883, 21.048], [11.517, 13.932, 21.048], [10.884, 16.662, 21.048], [10.25, 19.393, 21.048], [14.052, 13.249, 21.048], [13.418, 15.98, 21.048], [12.784, 18.711, 21.048], [12.151, 11.201, 21.048], [16.586, 12.566, 21.048], [15.953, 15.297, 21.048], [15.319, 18.028, 21.048], [14.685, 10.518, 21.048], [18.487, 14.614, 21.048], [17.853, 17.345, 21.048], [17.22, 20.076, 21.048], [10.672, 10.745, 23.204], [12.573, 12.794, 23.204], [11.94, 15.525, 23.204], [11.306, 18.256, 23.204], [15.108, 12.111, 23.204], [14.474, 14.842, 23.204], [13.84, 17.573, 23.204], [13.207, 20.304, 23.204], [17.642, 11.428, 23.204], [17.009, 14.159, 23.204], [16.375, 16.89, 23.204], [15.741, 19.621, 23.204], [10.039, 13.476, 23.204], [9.405, 16.207, 23.204], [18.276, 18.938, 23.204]]}, "structure_relaxed_by_DFT": {"cell_angstrom": [[9.504, 0.0, 0.0], [0.0, 10.241, 0.0], [0.0, 0.0, 28.704]], "elements": ["O", "O", "O", "O", "O", "O", "O", "O", "Al", "Al", "Al", "Al", "Al", "Al", "Al", "Al", "O", "O", "O", "O", "O", "O", "O", "O", "Al", "Al", "Al", "Al", "Al", "Al", "Al", "Al", "O", "O", "O", "O", "O", "O", "O", "O", "O", "O", "O", "O", "O", "O", "O", "O", "Al", "Al", "Al", "Al", "Al", "Al", "Al", "Al", "O", "O", "O", "O", "O", "O", "O", "O", "Al", "Al", "Al", "Al", "Al", "Al", "Al", "Al", "O", "O", "O", "O", "O", "O", "O", "O", "O", "O", "O", "O", "O", "O", "O", "O", "Al", "Al", "Al", "Al", "Al", "Al", "Al", "Al", "O", "O", "O", "O", "O", "O", "O", "O", "Al", "Al", "Al", "Al", "Al", "Al", "Al", "Al", "O", "O", "O", "O", "O", "O", "O", "O", "Os", "Os", "Os", "Os", "Os", "Os", "Os", "Os", "Os", "Os", "Os", "Os", "Os", "Os", "Os", "Os", "Os", "Os", "Os", "Os", "Os", "Os", "Os", "Os", "Os", "Os", "Os", "Os", "Os", "Os", "Os", "Os", "Os", "Os", "Os", "Os", "Os", "Os", "Os", "Os", "Os", "Os", "Os", "Os", "Os", "Os", "Os", "Os", "Os", "Os", "Os", "Os", "Os", "Os", "Os", "Os", "Os", "Os", "Os", "Os"], "positions_angstrom": [[1.61, 4.013, 5.5], [1.61, 9.134, 5.5], [6.362, 4.013, 5.5], [6.362, 9.134, 5.5], [0.765, 1.453, 5.5], [0.765, 6.573, 5.5], [5.517, 1.453, 5.5], [5.517, 6.573, 5.5], [2.241, 0.559, 5.905], [2.241, 5.68, 5.905], [6.993, 0.559, 5.905], [6.993, 5.68, 5.905], [0.134, 3.12, 5.905], [0.134, 8.24, 5.905], [4.886, 3.12, 5.905], [4.886, 8.24, 5.905], [3.822, 4.595, 6.42], [3.822, 9.716, 6.42], [8.574, 4.595, 6.42], [8.574, 9.716, 6.42], [3.305, 2.035, 6.42], [3.305, 7.155, 6.42], [8.057, 2.035, 6.42], [8.057, 7.155, 6.42], [2.391, 3.477, 7.186], [2.391, 8.597, 7.186], [7.143, 3.477, 7.186], [7.143, 8.597, 7.186], [9.488, 0.916, 7.186], [9.488, 6.037, 7.186], [4.736, 0.916, 7.186], [4.736, 6.037, 7.186], [1.642, 0.176, 7.635], [1.642, 5.297, 7.635], [6.394, 0.176, 7.635], [6.394, 5.297, 7.635], [0.733, 2.736, 7.635], [0.733, 7.857, 7.635], [5.485, 2.736, 7.635], [5.485, 7.857, 7.635], [4.014, 1.002, 8.912], [4.014, 6.122, 8.912], [8.766, 1.002, 8.912], [8.766, 6.122, 8.912], [3.113, 3.562, 8.912], [3.113, 8.683, 8.912], [7.866, 3.562, 8.912], [7.866, 8.683, 8.912], [0.002, 2.791, 9.304], [0.002, 7.911, 9.304], [4.754, 2.791, 9.304], [4.754, 7.911, 9.304], [2.374, 0.23, 9.304], [2.374, 5.351, 9.304], [7.126, 0.23, 9.304], [7.126, 5.351, 9.304], [1.456, 1.672, 9.998], [1.456, 6.793, 9.998], [6.208, 1.672, 9.998], [6.208, 6.793, 9.998], [0.92, 4.233, 9.998], [0.92, 9.353, 9.998], [5.672, 4.233, 9.998], [5.672, 9.353, 9.998], [0.0, 0.554, 10.686], [0.006, 5.67, 10.7], [4.743, 0.555, 10.687], [4.755, 5.682, 10.705], [2.365, 3.114, 10.692], [2.375, 8.228, 10.694], [7.125, 3.126, 10.696], [7.131, 8.236, 10.692], [4.009, 2.347, 11.063], [4.02, 7.474, 11.069], [8.766, 2.346, 11.056], [8.777, 7.459, 11.07], [3.107, 4.903, 11.068], [3.1, 10.019, 11.069], [7.864, 4.916, 11.069], [7.859, 10.033, 11.054], [1.627, 3.152, 12.386], [1.652, 8.288, 12.408], [6.405, 3.234, 12.388], [6.403, 8.357, 12.382], [0.706, 0.608, 12.39], [0.739, 5.726, 12.411], [5.448, 0.659, 12.387], [5.487, 5.796, 12.4], [2.39, 4.973, 12.784], [2.336, 10.067, 12.761], [7.13, 5.029, 12.78], [7.097, 10.145, 12.736], [9.463, 2.422, 12.763], [9.524, 7.509, 12.77], [4.763, 2.49, 12.741], [4.771, 7.578, 12.774], [3.806, 3.879, 13.476], [3.799, 9.003, 13.522], [8.564, 3.865, 13.507], [8.581, 8.966, 13.48], [3.236, 1.257, 13.523], [3.325, 6.43, 13.507], [8.028, 1.321, 13.467], [8.101, 6.45, 13.531], [2.323, 2.712, 14.131], [2.385, 7.869, 14.237], [7.078, 2.82, 14.211], [7.15, 7.96, 14.175], [-0.039, 0.195, 14.145], [0.028, 5.277, 14.245], [4.748, 0.27, 14.146], [4.757, 5.381, 14.217], [1.614, 4.352, 14.527], [1.465, 9.506, 14.554], [6.367, 4.598, 14.498], [6.422, 9.734, 14.497], [0.708, 1.859, 14.522], [0.891, 6.896, 14.583], [5.4, 2.062, 14.459], [5.565, 7.177, 14.495], [9.679, 11.939, 16.639], [11.52, 14.054, 16.653], [10.89, 16.741, 16.715], [10.335, 19.469, 16.684], [14.129, 13.128, 16.647], [13.426, 15.984, 16.733], [12.847, 18.719, 16.767], [12.217, 11.174, 16.726], [16.682, 12.605, 16.793], [15.963, 15.202, 16.664], [15.285, 17.878, 16.655], [14.714, 10.45, 16.778], [18.485, 14.638, 16.759], [17.852, 17.324, 16.703], [17.214, 20.037, 16.631], [10.692, 10.714, 18.78], [12.592, 12.776, 18.742], [11.962, 15.488, 18.802], [11.319, 18.226, 18.798], [15.132, 12.067, 18.82], [14.477, 14.787, 18.776], [13.852, 17.514, 18.82], [13.231, 20.294, 18.819], [17.665, 11.369, 18.796], [17.028, 14.12, 18.829], [16.397, 16.847, 18.769], [15.773, 19.54, 18.811], [10.062, 13.43, 18.797], [9.417, 16.163, 18.819], [18.298, 18.918, 18.743], [9.641, 11.862, 20.938], [11.542, 13.91, 20.938], [10.908, 16.641, 20.938], [10.275, 19.372, 20.938], [14.076, 13.227, 20.938], [13.443, 15.958, 20.938], [12.809, 18.689, 20.938], [12.176, 11.179, 20.938], [16.611, 12.545, 20.938], [15.977, 15.276, 20.938], [15.344, 18.006, 20.938], [14.71, 10.496, 20.938], [18.512, 14.593, 20.938], [17.878, 17.324, 20.938], [17.245, 20.055, 20.938], [10.697, 10.724, 23.093], [12.598, 12.772, 23.093], [11.964, 15.503, 23.093], [11.331, 18.234, 23.093], [15.133, 12.09, 23.093], [14.499, 14.82, 23.093], [13.865, 17.551, 23.093], [13.232, 20.282, 23.093], [17.667, 11.407, 23.093], [17.033, 14.138, 23.093], [16.4, 16.869, 23.093], [15.766, 19.6, 23.093], [10.064, 13.455, 23.093], [9.43, 16.186, 23.093], [18.301, 18.917, 23.093]]}, "run_times": ["search of a film's placings with PET-MAD (180 atoms): 139 s on 16 vCPUs (AMD EPYC).", "r²SCAN+rVV10 relaxation of a slab, 5 runs (60 to 180 atoms): 40 to 457 s each on 16 vCPUs (AMD EPYC, Intel Xeon).", "r²SCAN+rVV10 levels of a slab (180 atoms): 159 s on 16 vCPUs (Intel Xeon)."]}